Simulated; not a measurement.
{"formula": "LiTbGe", "space_group": "P-62m", "property": "Seebeck coefficient against doping and temperature", "of": {"carriers": "holes"}, "method": {"name": "Boltzmann equation at a constant relaxation time, on HSE06's bands without spin–orbit coupling, as our own script fitted them to its levels and r²SCAN's", "program": "Our DFT code and BoltzTraP2 26.3.1", "known_error": "In our tests on five undoped semimetals at 300 K, it had the wrong sign in two, and missed the measured coefficients by 8 to 79 μV/K, while it gave another, Fe₂VAl, a false gap of about 1 eV. In later tests with our DFT code on ScAs and WSi₂, whose bands overlap by over 1 eV, it had the right signs, and missed their small coefficients by up to 7 μV/K. Our only test on a doped crystal whose bands overlap by over 0.1 eV in r²SCAN was Cu₃SbSe₄, which is really a semiconductor, and there it missed measured coefficients by up to 370 μV/K. Those tests were with spin–orbit coupling."}, "notes": ["BoltzTraP2 interpolated the bands from 265 k-points that symmetry leaves distinct, and misses further points near the edges by about 2 meV.", "Each mass is that of one parabolic band with as many holes and the same conductivity or Seebeck coefficient. Those are of the holes alone, and count the undoped crystal's own among them.", "The values without an axis are for grains of all orientations side by side.", "While one sign of carrier conducts, the coefficient depends on how the relaxation time changes with energy, and not on its length. The second set of values has scattering in proportion to the density of states, which in doped crystals missed measurements by more, nearly always falling short, and sometimes had the wrong sign. Among undoped semimetals it had the measured sign in CoSi, NbP, NbAs, TaAs and ScAs, but on r²SCAN's bands not in Fe₂VAl.", "Doping only moves the Fermi level in the static crystal's bands, which is crude at 10²¹ per cm³. Phonon drag and polarons are left out, and whether the crystal can be so doped or so heated isn't calculated.", "The remaining notes are on the crystal's structure and ground state.", "Tb is calculated as trivalent, with its 4f electrons held in the core, so their moment and levels are left out. Its PAW file is pslibrary's, regenerated with an added f projector that was set by agreement with VASP."], "caution": "Some of these results are doubtful; see the notes after them.", "structure": {"cell": {"a": 7.089, "c": 4.245}, "sites": [["Li", "3f", 0.2328, 0, 0], ["Tb", "3g", 0.5782, 0, 0.5], ["Ge", "1b", 0, 0, 0.5], ["Ge", "2c", "1/3", "2/3", 0]], "relaxed_in": "r²SCAN", "starting_structure": "a calculated one from the Materials Project"}, "values": {"net_doping_per_cm3": [1e+18, 1e+19, 1e+20, 1e+21], "seebeck_coefficient_microvolt_per_K": {"300 K": [-40, -34, 53, 27], "600 K": [-34, -28, 30, 59], "900 K": [-28, -25, 14, 87]}, "seebeck_coefficient_with_scattering_by_density_of_states_microvolt_per_K": {"300 K": [-61, -64, -37, 0], "600 K": [-57, -58, -58, 2], "900 K": [-50, -51, -55, -7]}, "seebeck_coefficient_by_axis_microvolt_per_K": {"a": {"300 K": [11, 19, 70, 26], "600 K": [32, 39, 86, 50], "900 K": [47, 51, 84, 72]}, "c": {"300 K": [-60, -56, 40, 27], "600 K": [-59, -55, -1, 67], "900 K": [-57, -55, -21, 98]}}, "conductivity_over_relaxation_time_1e18_per_ohm_m_s": {"300 K": [11, 11, 11, 49], "600 K": [15, 15, 15, 48], "900 K": [21, 20, 20, 46]}, "conductivity_over_relaxation_time_by_axis_1e18_per_ohm_m_s": {"a": {"300 K": [4.7, 4.8, 6.8, 37], "600 K": [6.5, 6.5, 8.1, 34], "900 K": [8.6, 8.7, 9.8, 30]}, "c": {"300 K": [24, 22, 19, 74], "600 K": [34, 33, 29, 76], "900 K": [45, 44, 40, 77]}}, "undoped_seebeck_coefficient_microvolt_per_K": {"300 K": -40, "600 K": -34, "900 K": -29}, "undoped_seebeck_coefficient_with_scattering_by_density_of_states_microvolt_per_K": {"300 K": -61, "600 K": -56, "900 K": -50}, "undoped_seebeck_coefficient_by_axis_microvolt_per_K": {"a": {"300 K": 10, "600 K": 31, "900 K": 47}, "c": {"300 K": -60, "600 K": -59, "900 K": -58}}, "undoped_conductivity_over_relaxation_time_1e18_per_ohm_m_s": {"300 K": 11, "600 K": 16, "900 K": 21}, "undoped_conductivity_over_relaxation_time_by_axis_1e18_per_ohm_m_s": {"a": {"300 K": 4.7, "600 K": 6.5, "900 K": 8.6}, "c": {"300 K": 24, "600 K": 34, "900 K": 45}}, "undoped_carriers_of_each_sign_per_cm3": {"300 K": 2.5e+19, "600 K": 5.2e+19, "900 K": 9.4e+19}, "fermi_level_below_the_valence_band_top_eV": {"300 K": [0.04, 0.05, 0.11, 0.34], "600 K": [0.03, 0.03, 0.09, 0.33], "900 K": [0.01, 0.02, 0.06, 0.3]}, "conductivity_mass_in_electron_masses": {"300 K": [0.34, 0.34, 0.34, 0.57], "600 K": [0.38, 0.38, 0.39, 0.59], "900 K": [0.44, 0.44, 0.46, 0.63]}, "seebeck_mass_in_electron_masses": {"300 K": [0.8, 0.82, 1.0, 0.89], "600 K": [0.93, 0.93, 0.94, 1.0], "900 K": [0.97, 0.97, 0.98, 1.1]}, "highest_power_factor_over_relaxation_time_1e10_W_per_m_K2_s": {"300 K": 7.5, "600 K": 17, "900 K": 34}, "doping_at_that_power_factor_per_cm3": {"300 K": 2e+20, "600 K": 1e+21, "900 K": 1e+21}, "seebeck_coefficient_at_that_power_factor_microvolt_per_K": {"300 K": 65, "600 K": 59, "900 K": 87}, "overlap_of_these_bands_eV": 0.11}, "ground_state": {"method": "r²SCAN", "program": "our DFT code", "energy_above_hull_meV_per_atom": 0, "magnetic_order_without_4f_moments": "none"}, "notes_on_the_results": {"notes": ["The bands are r²SCAN's, corrected by a fit to HSE06's own levels at 77 k-points. Near the edges the fit misses a point that is left out of it by about 14 meV, on average.", "The bands have an overlap of 0.11 eV, against an overlap of 0.12 eV in r²SCAN. A narrow gap or an overlap can change much with the method, and these results with it. The 4f electrons of Tb are held in the core. That leaves out their moments, which would scatter the carriers, and their levels, which may lie in the gap and trap them.", "Within 0.3 eV of their top, the valence bands have maxima at Γ (one valley, shared by 2 bands) and at a point near k = (0.2, 0.02, 0) (6 valleys, 0.09 eV lower). Here k is in the reciprocal axes of the conventional cell. Near the valence band's top the fit misses one of HSE06's own levels by 29 meV, so a valley there may be only the fit's, and the holes' masses and coefficients may be well off. Valleys with a barrier of under 15 meV between them count as one.", "These bands leave out spin–orbit coupling, which our DFT code can't give with the PAW files that we made to hold 4f in the core. It would change the coefficient wherever it splits or moves a band's edge, and may well split the holes', which several bands share. In VASP's r²SCAN, the bands have an overlap of 0.12 eV with it, and an overlap of 0.11 eV without.", "If the real crystal has a gap, even HSE06 may leave it too narrow or closed, since the structure was relaxed without one, which can move the bonds that set it.", "The undoped crystal's own electrons and holes change the coefficient by 10 μV/K or more up to 10²⁰ per cm³ at 300 K, up to 10²⁰ at 600 K and up to 10²⁰ at 900 K, and the second set's often at heavier doping and lower temperature too. Those values, of which some even have their sign reversed, hang on the overlap, and on giving electrons and holes the same relaxation time.", "The undoped values hang on the overlap, and the coefficient above all on the assumption that electrons and holes have the same relaxation time.", "The highest power factor is sought among the dopings of 10¹⁷ to 10²¹ per cm³ that give the coefficient the carriers' own sign, and leave the Fermi level within 0.5 eV of the overlap. At 600 and 900 K it is still rising at one of those limits. At 300, 600 and 900 K its coefficient is under 100 μV/K in size, so the carriers' own conduction of heat would leave a poor thermoelectric.", "The remaining notes are on the crystal's structure and ground state.", "The ground state's bands, in r²SCAN, touch or overlap only slightly, and that functional can close a real gap."]}, "run_times": {"this_property": ["Our DFT code, r²SCAN single point with band energies, 5 runs (9 atoms, 360 k-points): from 22 s (bands at 9 k-points) to 43 s (bands at 57 k-points) on 4 vCPUs (Intel Xeon), summing to 2.8 min.", "Our DFT code, r²SCAN single point with band energies (9 atoms, 360 k-points, bands at 160 k-points): 6 s on 16 vCPUs (AMD EPYC).", "Gaussian-process model of a hybrid's correction to the bands, 4 runs: 2 s each on 4 vCPUs (AMD EPYC), summing to 8 s.", "Our DFT code, HSE06 single point with band energies, 3 runs (9 atoms, 45 k-points, light settings): from 87 s (bands at 20 k-points) to 4.7 min (bands at 28 k-points) on 16 vCPUs, summing to 7.6 min.", "BoltzTraP2, band interpolation and Boltzmann transport (9 atoms, 9 bands, 265 irreducible k-points): 20 s on 4 vCPUs (AMD EPYC).", "BoltzTraP2, band interpolation and search for valleys (9 atoms, 9 bands, 265 irreducible k-points): 17 s on 4 vCPUs (AMD EPYC).", "Together these used 2.3 vCPU-hours."]}}